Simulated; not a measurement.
{"formula": "Sr2NiZn3", "space_group": "Pmm2", "property": "plasma frequency and Fermi velocity", "method": {"name": "r²SCAN", "program": "The DFT code and BoltzTraP2 26.3.1", "known_error": "In our tests on 28 metals, its plasma frequencies missed the measured ones by 13% in the median and were mostly too high, most of all in the magnets Fe and FeSn, at 1.7 and 2.6 times the measured."}, "notes": ["BoltzTraP2 interpolated the bands from 640 irreducible k-points. The sums over the Fermi surface are at 300 K, without spin–orbit coupling. The plasma frequency is Drude's, unscreened. All electrons are taken to have one mean free path λ, which isn't calculated. Correlations that make electrons heavier are left out."], "structure": {"cell": {"a": 4.434, "b": 4.318, "c": 7.459}, "sites": [["Sr", "1a", 0, 0, 0], ["Sr", "1b", 0, 0.5, 0.4781], ["Ni", "1c", 0.5, 0, 0.3156], ["Zn", "1c", 0.5, 0, 0.6377], ["Zn", "1d", 0.5, 0.5, 0.167], ["Zn", "1d", 0.5, 0.5, 0.8208]], "relaxed_in": "r²SCAN", "starting_structure": "a calculated one from the Alexandria database"}, "values": {"plasma_frequency_eV": 5.0, "rms_fermi_velocity_1e5_m_per_s": 6.45, "resistivity_times_mean_free_path_1e-16_ohm_m2": 13.5, "lowest_plasma_frequency_eV": 4.22, "highest_plasma_frequency_eV": 5.63, "resistivity_times_mean_free_path_along_best_axis_1e-16_ohm_m2": 11.0, "resistivity_times_mean_free_path_along_worst_axis_1e-16_ohm_m2": 18.6}, "ground_state": {"method": "r²SCAN", "program": "dft", "energy_above_hull_meV_per_atom": 59, "magnetic_order": "none"}, "notes_on_the_results": {"notes": ["The plasma frequency is 5.63 eV along b, 5.04 along c and 4.22 along a, with a root mean square of 5.00. On their own k-mesh, these sums have 0.55 states per eV and atom at the Fermi level.", "The resistivity times λ is 11.0 × 10⁻¹⁶ Ω m² along b, 13.0 along c and 18.6 along a, with a harmonic mean of 13.5."]}, "run_times": {"this_property": ["r²SCAN single point with band energies (6 atoms, 300 k-points, bands at 105 k-points): 23 s on 4 vCPUs (AMD EPYC).", "r²SCAN single point with band energies, 4 runs (6 atoms, 300 k-points): from 10 s (bands at 252 k-points) to 16 s (bands at 320 k-points) on 16 vCPUs (AMD EPYC), summing to 56 s.", "BoltzTraP2, band interpolation and Boltzmann transport, 3 runs (6 atoms, 6 bands): from 9 s (252 irreducible k-points) to 12 s (640 irreducible k-points) on 4 vCPUs (Intel Xeon), summing to 31 s.", "Together these used 19 vCPU-minutes."]}}